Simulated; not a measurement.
{"what": "the Si 2p and O 1s XPS lines at a defect", "defect": "interstitial H", "place": "0.6 Å into the amorphous SiO₂ from interface 1, strained Si₀.₇₅Ge₀.₂₅(001) under SiO₂", "stack": "SiO₂ on strained Si₀.₇₅Ge₀.₂₅(001)", "series": ["XPS lines: interstitial H beside site 208 in a stack of SiO₂ on Si(001) (model 3), and in stacks of the same bonding, by the channel's share of Ge", "XPS lines: interstitial H in a stack of SiO₂ on strained Si₀.₇₅Ge₀.₂₅(001), by its depth at interface 1, strained Si₀.₇₅Ge₀.₂₅(001) under SiO₂"], "model": "The clean cell has 208 atoms and is 10.9 × 10.9 Å in the plane. It repeats 18 Å of Si₀.₇₅Ge₀.₂₅ and 12 Å of amorphous SiO₂, with no vacuum. In the plane the Si₀.₇₅Ge₀.₂₅ has r²SCAN's lattice constant of Si (a = 5.444 Å). The alloy is ordered, but its atoms that bond to the film's anions are all Si, and so are those that bear H. Its band edges are those of a 16-atom cell of another order, which in r²SCAN lay within 0.06 eV (about 10% of the gap) of the mean of six random 64-atom ones. The film is one small, fully bonded network of about 2.2 g/cm³, which stands in for the glass. The channel's atoms with one, two and three bonds to O number 2, 5 and 2 at interface 1, and 2, 5 and 0 at interface 2. The cell has the bonds of a model of SiO₂ on Si(001). That is one of 48 networks that were annealed by switching bonds under a model of springs, with six H atoms on chosen sorts of site. The learned potential PET-MAD relaxed the lowest, and r²SCAN chose among eight for a low energy, a clean gap, a small field in the channel and a usual density. The cell was aged until 47 anneals and pushes with PET-MAD proposed nothing that r²SCAN put 0.01 eV lower. r²SCAN then relaxed its atoms and its period. A real interface has many local structures, and this is only one. The disorder of so small a cell leaves a built-in field of about 0.5 V/nm in the film, in HSE06, which shifts its levels with depth. The alloy's order has two planes of pure Si and two of half Ge in turn, which a trend with depth will follow. The three planes beside interface 2 have no Ge.", "method": "XPS binding energies by ΔSCF in VASP 6.6.1, with plane waves to 420 eV and PAW potentials, in the screened hybrid HSE06, the meta-GGA r²SCAN and the GGA PBEsol, each self-consistent. A binding energy is the total energy with one core electron taken from one atom, less the ground state's, with the atoms held. The valence electrons relax about the hole. The hole is spherical and has no spin, and the other core electrons are frozen, so there are no multiplets, spin–orbit splittings, satellites or widths. The structures were relaxed beforehand in our DFT code's HSE06. The runs have the one k-point (¼, ¼, ¼). The electron leaves the cell, and the hole's periodic images are removed by this study's own solution of Komsa and Pasquarello's model, with the layers' calculated optical permittivities. That leaves a lone hole at its nearest interface, with the thick layer on each side going on for ever, and with any layer of under 8.5 Å between them as it is. No layer has free carriers. The defect has the lowest form that a search found near its site, from starts that were built by rule or proposed by learned potentials. It's named as it was built, and its bonds show what it became. Only a few of the added and near atoms have a hole. Most near ones were picked for a bond to an added atom or for the largest change of their potential in our DFT code, so they aren't typical. Each charge has the spin that a search for lower electronic states found in our DFT code, and keeps it with the hole. Of the charges that stayed at the defect, those given are up to three that HSE06 has lowest as the Fermi level crosses the gap of Si₀.₇₅Ge₀.₂₅, with the one at its top, and the neutral one of a bare O vacancy. None under −4 was tried, and those over +4 only for some impurities and added protons. The defect's own images are removed by that model too, with static permittivities, and its cell is lined up with the clean stack at the far atoms. The PAW files are Ge_d_GW, H, O and Si_GW. VASP's warning from BRMIX comes once, as a charged cell's run starts from neutral atoms' densities, and is harmless there. Where mixing didn't settle, a run went on by direct minimisation, and any error from FEXCP is that first try's.", "known_errors": "Against measurements, this study's HSE06 values (r²SCAN's at metals) were off on average by 0.32 eV (28.4%) in 55 shifts of atoms at interfaces or defects (with the right sign in 50 of the 51 of 0.3 eV or more), 0.33 eV (12.1%) in 16 shifts between layers (with the right sign in 16 of the 16 of 0.3 eV or more) and 0.42 eV (42% of a typical shift of 1 eV) in 38 lines counted from another element's or from a metal's Fermi level. Our marks are 25% with nine right signs in ten for each of the first two groups, and 0.5 eV for the third. By those, the first misses. Without GeO₂'s values, whose miss led us to change Ge's PAW file, the first group was 0.29 eV (26.6%) off, and the first misses. 49 more measured values have no calculated one. A measured peak's assignment to a bonding is itself often inferred, and some were measured on another shell, as Ga's and Ge's 3d. Of the shifts in the first two groups, Si's 36 were 0.20 eV (10.8%) off; O's 12 were 0.50 eV (32.1%) off. As a test of the frozen core, HSE06's shifts between gas molecules were set against all-electron ΔSCF in PySCF: Si 2p was, on average over 5 shifts, 0.26 eV (12%) too large; O 1s was, on average over 15 shifts, 0.02 eV (1%) off. In r²SCAN, a cell of twice the area moved six shifts in three clean stacks by up to 0.04 eV (4% of a shift of 1 eV), and a 4 × 4 mesh of k-points by up to 0.01. A shift between two layers includes this model's interface dipole. Its error can only be judged from the band offsets, which have the functional's own error too. Over this study's defects the size checks average 0.02, 0.03 and 0.07 eV at charges 0, ±1 and ±2 (about 9, 3 and 6% of the initial-state changes), though far-reaching forms have none. At ±3 and ±4, where few have one, the correction for the defect's images averages 0.4 eV (25%). No higher charge has one, so those are the least sure. ", "notes": ["With the defect in charge +1, 4 bonds beyond the defect's own atoms have formed or broken, so the changes include a rearrangement of the stack.", "With the defect in charge 0, 5 bonds beyond the defect's own atoms have formed or broken, so the changes include a rearrangement of the stack.", "An unpaired electron splits the lines of the atoms that it lies on, and the values are of the mean.", "A hole and its periodic images can pull an empty level under the filled ones, and the lowest state then has electrons in that level, which sudden photoemission need not put there. Where that happened or was likely, or the run didn't settle, the value is instead that of the state which direct minimisation reaches from the ground state's orbitals, with no empty bands, of which VASP warns. That is so in r²SCAN and PBEsol for O107 in charge +1."], "conventions": "A shift is positive where the binding energy is higher, and counts from a layer's mean line in the clean stack: Si 2p from that of the Si₀.₇₅Ge₀.₂₅ and O 1s from that of the amorphous SiO₂. A mean line is that of the layer's regular inner atoms, with their mean initial state and the mean screening of up to three of them. A shift's initial-state part is that of the core's Kohn–Sham level in the ground state, and its final-state part is the rest, which comes from how the hole is screened. Each binding energy is calculated as a difference from the same line in a gas, and put on an absolute scale by the measured Si 2p at 107.3 eV in SiH₄ (as given in Ozaki, arXiv:1607.05544, 2016) and O 1s at 539.9 eV in H₂O (as given in Huang, J. Chem. Theory Comput., 20, 7990, 2024). A shift uses no measured value. The valence edge of Si₀.₇₅Ge₀.₂₅ is its bulk's, at the layer's middle in the clean stack, in each functional's own bands, and a crystal's includes spin–orbit coupling. Its distance from this cell's last filled level is our DFT code's, with r²SCAN's for PBEsol. A measurement from the Fermi level is higher by that level's height over the edge. An IAO charge is an atom's charge in our DFT code's intrinsic atomic orbitals, in HSE06, without the hole. Atoms keep their numbers in the clean stack. A depth counts from the plane that divides two layers, which an interface's own atoms can lie on either side of. Both interfaces are strained Si₀.₇₅Ge₀.₂₅(001) under SiO₂. Added atoms follow the last. A change is an atom's binding energy with the defect, less its own in the clean stack. Places in Å count from the defect's centre, with z across the layers. A size check is what a cell of twice the area, relaxed again, would add to a line's initial-state part, going by the potential at that atom in our DFT code's HSE06. The values don't include it.", "mean_lines_of_the_clean_stack": [{"line": "Si 2p", "layer": "Si₀.₇₅Ge₀.₂₅", "inner_atoms": 56, "of_which_a_hole_counts_in_the_mean": 1, "shift_eV": "the zero", "Si 2p binding energy from the valence edge of Si₀.₇₅Ge₀.₂₅, eV": {"HSE06": 99.41, "r²SCAN": 99.53, "PBEsol": 99.84}, "standard_deviation_of_their_initial_state_shifts_in_PBEsol_eV": 0.09, "slope_of_the_layer's_initial_state_shifts_along_z_in_PBEsol_eV_per_nm": -0.04, "part of the line that is screening by the other layers, in the continuum model, eV": 0.02}, {"line": "Si 2p", "layer": "amorphous SiO₂", "inner_atoms": 17, "of_which_a_hole_counts_in_the_mean": 3, "shift_eV": {"HSE06": 4.19, "r²SCAN": 4.3, "PBEsol": 3.9}, "Si 2p binding energy from the valence edge of Si₀.₇₅Ge₀.₂₅, eV": {"HSE06": 103.6, "r²SCAN": 103.83, "PBEsol": 103.75}, "standard_deviation_of_their_initial_state_shifts_in_PBEsol_eV": 0.22, "slope_of_the_layer's_initial_state_shifts_along_z_in_PBEsol_eV_per_nm": 0.67, "part of the line that is screening by the other layers, in the continuum model, eV": -0.24}, {"line": "O 1s", "layer": "amorphous SiO₂", "inner_atoms": 28, "of_which_a_hole_counts_in_the_mean": 3, "shift_eV": "the zero", "O 1s binding energy from the valence edge of Si₀.₇₅Ge₀.₂₅, eV": {"HSE06": 532.59, "r²SCAN": 532.88, "PBEsol": 533.03}, "standard_deviation_of_their_initial_state_shifts_in_PBEsol_eV": 0.15, "slope_of_the_layer's_initial_state_shifts_along_z_in_PBEsol_eV_per_nm": 0.67, "part of the line that is screening by the other layers, in the continuum model, eV": -0.24}], "the_same_atoms_in_the_clean_stack": [{"atom": "Si97", "place": "0.5 Å into the Si₀.₇₅Ge₀.₂₅ from interface 1", "bonds_angstrom": {"O197": 1.616, "O107": 1.618, "O108": 1.627, "Si102": 2.332}, "iao_charge": 1.44, "Si 2p shift, eV": {"HSE06": 2.17, "r²SCAN": 2.24, "PBEsol": 1.97}, "parts_of_PBEsol's_shift_eV": {"initial_state": 0.8, "final_state": 1.17}}, {"atom": "O107", "place": "1.7 Å into the Si₀.₇₅Ge₀.₂₅ from interface 1", "bonds_angstrom": {"Si97": 1.618, "Si89": 1.637}, "bond_angles_degrees": [130], "iao_charge": -0.92, "O 1s shift, eV": {"HSE06": -1.61, "r²SCAN": -1.62, "PBEsol": -1.58}, "parts_of_PBEsol's_shift_eV": {"initial_state": -0.23, "final_state": -1.35}}], "with_the_defect": [{"charge": "+1", "net_spin_moment_mu_B": 0, "Fermi levels at which our DFT code's HSE06 has it lowest of the charges that stayed at the defect, in eV over the valence edge of Si₀.₇₅Ge₀.₂₅ where that layer comes nearest, in a gap of 0.91 eV": [0.0, 0.64], "place": "0.4 Å into the amorphous SiO₂ from interface 1", "new_bonds_angstrom": {"Si90–O107": 1.84, "Si97–H209": 1.46, "Si98–O108": 1.64}, "broken_bonds_angstrom": {"Si90–Si98": 3.11, "Si97–O108": 3.11}, "atoms_with_a_hole": [{"atom": "Si97", "which": "bonded to the added H", "place": "0.2 Å into the Si₀.₇₅Ge₀.₂₅ from interface 1", "bonds_angstrom": {"H209": 1.465, "O197": 1.623, "O107": 1.759, "Si102": 2.31}, "iao_charge": 1.07, "Si 2p shift, eV": {"HSE06": 2.81, "r²SCAN": 2.82, "PBEsol": 2.44}, "parts_of_PBEsol's_shift_eV": {"initial_state": 1.42, "final_state": 1.02}, "change_eV": {"HSE06": 0.64, "r²SCAN": 0.59, "PBEsol": 0.47}, "parts_of_PBEsol's_change_eV": {"initial_state": 0.62, "final_state": -0.15}, "size_check_eV": 0.01}, {"atom": "O107", "which": "2.6 Å from the defect's centre", "place": "1.6 Å into the Si₀.₇₅Ge₀.₂₅ from interface 1", "bonds_angstrom": {"Si97": 1.759, "Si90": 1.84, "Si89": 1.875}, "bond_angles_degrees": [112, 113, 129], "iao_charge": -0.79, "O 1s shift, eV": {"HSE06": 0.55, "r²SCAN": 0.49, "PBEsol": 0.34}, "parts_of_PBEsol's_shift_eV": {"initial_state": 2.2, "final_state": -1.86}, "change_eV": {"HSE06": 2.16, "r²SCAN": 2.12, "PBEsol": 1.92}, "parts_of_PBEsol's_change_eV": {"initial_state": 2.43, "final_state": -0.51}, "size_check_eV": 0.01}], "near_atoms_angstrom": {"H209": [0.0, 0.0, 0.0], "Si97": [-1.13, -0.66, -0.66], "O108": [1.69, 0.17, -1.68], "O197": [-1.74, -1.8, 0.32], "O107": [-0.43, -1.51, -2.03], "O177": [-1.14, -0.4, 2.4], "O208": [1.12, 2.57, -0.74], "Si98": [2.34, 1.57, -1.13], "Si90": [0.85, -0.51, -2.9], "O157": [1.45, -0.03, 2.79], "Si102": [-2.73, 0.79, -1.48], "Si138": [-1.86, -1.77, 1.95], "Si124": [-0.03, 0.32, 3.34], "O203": [3.21, 1.17, 0.17], "H109": [-3.23, 1.29, -0.19], "H106": [1.22, -3.31, -0.67], "O166": [-0.24, 1.94, 3.21]}, "PBEsol's initial-state changes of the near atoms' lines, with no hole, eV": {"Si97 2p": 0.62, "O108 1s": 0.72, "O197 1s": 0.59, "O107 1s": 2.43, "O177 1s": 0.43, "O208 1s": 0.4, "Si98 2p": 0.88, "Si90 2p": 1.38, "O157 1s": 0.3, "Si102 2p": 0.32, "Si138 2p": 0.35, "Si124 2p": 0.34, "O203 1s": 0.29, "O166 1s": 0.23}}, {"charge": "0", "net_spin_moment_mu_B": 1, "hirshfeld_spins_in_dft's_HSE06": {"Si89": 0.48}, "Fermi levels at which our DFT code's HSE06 has it lowest of the charges that stayed at the defect, in eV over the valence edge of Si₀.₇₅Ge₀.₂₅ where that layer comes nearest, in a gap of 0.91 eV": [0.64, 0.91], "place": "0.6 Å into the amorphous SiO₂ from interface 1", "new_bonds_angstrom": {"Si90–O107": 1.65, "Si97–H209": 1.48, "Si98–O108": 1.61}, "broken_bonds_angstrom": {"Si89–O107": 2.68, "Si90–Si98": 3.08, "Si97–O108": 3.26}, "atoms_with_a_hole": [{"atom": "Si97", "which": "bonded to the added H", "place": "0.2 Å into the Si₀.₇₅Ge₀.₂₅ from interface 1", "bonds_angstrom": {"H209": 1.478, "O197": 1.636, "O107": 1.652, "Si102": 2.313}, "iao_charge": 1.13, "Si 2p shift, eV": {"HSE06": 1.91, "r²SCAN": 1.98, "PBEsol": 1.72}, "parts_of_PBEsol's_shift_eV": {"initial_state": 0.62, "final_state": 1.1}, "change_eV": {"HSE06": -0.26, "r²SCAN": -0.26, "PBEsol": -0.25}, "parts_of_PBEsol's_change_eV": {"initial_state": -0.18, "final_state": -0.07}, "size_check_eV": -0.04}, {"atom": "O107", "which": "2.5 Å from the defect's centre", "place": "1.4 Å into the Si₀.₇₅Ge₀.₂₅ from interface 1", "bonds_angstrom": {"Si97": 1.652, "Si90": 1.654}, "bond_angles_degrees": [125], "iao_charge": -0.89, "O 1s shift, eV": {"HSE06": -1.32, "r²SCAN": -1.32, "PBEsol": -1.29}, "parts_of_PBEsol's_shift_eV": {"initial_state": 0.19, "final_state": -1.48}, "change_eV": {"HSE06": 0.29, "r²SCAN": 0.3, "PBEsol": 0.29}, "parts_of_PBEsol's_change_eV": {"initial_state": 0.42, "final_state": -0.13}, "size_check_eV": -0.03}], "near_atoms_angstrom": {"H209": [0.0, 0.0, 0.0], "Si97": [-0.89, -0.87, -0.8], "O107": [0.02, -1.55, -1.99], "O197": [-1.49, -2.04, 0.18], "O177": [-1.03, -0.73, 2.36], "O208": [1.29, 2.3, -0.9], "O108": [2.08, -0.05, -1.86], "O157": [1.59, -0.36, 2.64], "Si102": [-2.58, 0.45, -1.67], "Si98": [2.57, 1.36, -1.26], "Si138": [-1.7, -2.07, 1.78], "Si124": [0.11, 0.0, 3.23], "Si90": [1.09, -0.74, -2.96], "H109": [-3.15, 1.01, -0.45], "O166": [-0.09, 1.62, 3.08], "O203": [3.42, 1.01, 0.07], "Si99": [0.13, 3.3, -1.49]}, "PBEsol's initial-state changes of the near atoms' lines, with no hole, eV": {"Si97 2p": -0.18, "O107 1s": 0.42, "O197 1s": 0.02, "O177 1s": 0.05, "O208 1s": 0.12, "O108 1s": 0.06, "O157 1s": 0.1, "Si102 2p": -0.16, "Si98 2p": 0.4, "Si138 2p": -0.01, "Si124 2p": 0.07, "Si90 2p": 0.45, "O166 1s": 0.03, "O203 1s": 0.03, "Si99 2p": 0.09}}], "agreement_of_the_functionals_on_the_changes": {"margin": 0.1, "all methods": {"on_each_atom's_sign": {"agree": 4, "disagree": 0}, "on_each_pair's_order": {"agree": 6, "disagree": 0}}, "r²SCAN against HSE06": {"on_each_atom's_sign": {"agree": 4, "disagree": 0}, "on_each_pair's_order": {"agree": 6, "disagree": 0}, "mean_difference": -0.02, "mean_absolute_difference_as_percent_of_the_mean_size": 3.0, "mean_absolute_difference_in_changes_between_atoms_as_percent_of_their_mean_size": 2.9}, "PBEsol against HSE06": {"on_each_atom's_sign": {"agree": 4, "disagree": 0}, "on_each_pair's_order": {"agree": 6, "disagree": 0}, "mean_difference": -0.1, "mean_absolute_difference_as_percent_of_the_mean_size": 12.5, "mean_absolute_difference_in_changes_between_atoms_as_percent_of_their_mean_size": 12.1}}, "median minutes for one hole on 32 CPUs, with each functional starting from the last one's orbitals": {"PBEsol": 3.5, "r²SCAN": 5.2, "HSE06": 20.0}, "run_times": ["single points of the ground state in VASP, in PBEsol, then r²SCAN, then HSE06, 3 runs (208 to 209 atoms): 2,123 to 3,635 s each on 32 vCPUs (AMD EPYC).", "single points with a core hole in VASP, in PBEsol, then r²SCAN, then HSE06, 13 runs (208 to 209 atoms): 1,120 to 3,018 s each on 32 vCPUs (AMD EPYC, Intel Xeon).", "single points with a core hole and no empty bands in VASP, from PBEsol's ground state, in PBEsol, then r²SCAN (209 atoms): 1,080 s on 32 vCPUs (Intel Xeon)."]}